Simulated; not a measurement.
{"formula": "AgCuSe3", "space_group": "C2/c", "property": "orbital make-up of the electronic states", "method": {"name": "r²SCAN, with Löwdin's projections of the states", "program": "our DFT code", "known_error": "In our tests on 61 crystals, our DFT code and VASP agreed within 0.05 eV on a centre and 1 point on a share nine times in ten, but another choice of orbitals often changes a share by 10 to 60% of itself, and typically moves a centre by 0.1 eV, or by 0.3 for an early metal's d and 0.7 for a metal's p."}, "notes": ["Our DFT code projects the states on free atoms' orbitals, made orthogonal by Löwdin's method, and our own script averages over energy, so counts and shares are approximate.", "A shell's centre is the mean energy of the middle 80% of its filled states, over all its element's atoms, and its marks are the means around their 10% and 90% points. Its count includes its share of the bonds, so a formally empty shell has one too.", "Energies are from the Fermi level, and states are counted down to −12 eV, or −17 for Se 4p. A shell may have gaps between its marks, so its centre is a mean and needn't be a level. Weight in a distant band can pull a mark far out, and the centre too.", "Densities of states are of both spins, and are converged to about 5%, except beside narrow peaks and in dips. Those at the Fermi level are averaged over about 0.1 eV, so beside a steep edge they take in its tail.", "The rest of the states lies in shells that aren't named, such as most elements' outer s, or in no orbital, as between the atoms. Most metals' empty p shells aren't projected on, so their neighbours' counts and shares take in part of that weight.", "These states are calculated without spin–orbit coupling, which would split Se 4p."], "values": {"filled_shells": {"Ag 4d": {"electrons_per_atom": 9.8, "centre_eV": -4.01, "lower_mark_eV": -5.2, "upper_mark_eV": -2.6}, "Cu 3d": {"electrons_per_atom": 9.7, "centre_eV": -2.57, "lower_mark_eV": -3.9, "upper_mark_eV": -1.4}, "Se 4p": {"electrons_per_atom": 4.4, "centre_eV": -3.53, "lower_mark_eV": -6.2, "upper_mark_eV": -0.8}}, "states_at_the_fermi_level_per_eV_per_atom": 0.39, "mean_states_per_eV_per_atom_in_ranges_from_the_fermi_level": {"−1.5 to 0 eV": 0.59, "−0.3 to 0 eV": 0.43, "0 to 0.3 eV": 0.34, "0 to 1.5 eV": 0.26}, "shares_at_the_fermi_level_percent": {"Se 4p": 71, "Cu 3d": 15, "Ag 4d": 7, "the rest": 6}, "states_at_the_fermi_level_per_eV_per_atom_of_its_element": {"Ag 4d": 0.14, "Cu 3d": 0.3, "Se 4p": 0.46}}, "structure": {"cell": {"a": 8.521, "b": 14.604, "c": 8.411, "beta": 120.08}, "sites": [["Ag", "4e", 0, -0.0064, 0.25], ["Ag", "4e", 0, 0.6455, 0.25], ["Cu", "8f", 0.1599, 0.3454, 0.3977], ["Se", "8f", 0.0345, 0.1208, 0.5081], ["Se", "8f", 0.0724, 0.275, 0.0677], ["Se", "8f", 0.1319, 0.4985, 0.9882]], "relaxed_in": "r²SCAN", "starting_structure": "a calculated one from the Alexandria database"}, "ground_state": {"method": "r²SCAN", "program": "our DFT code", "energy_above_hull_meV_per_atom": 112, "magnetic_order": "none"}, "notes_on_the_results": {"notes": ["Within 1.5 eV of the Fermi level the density of states, per eV and atom and averaged over about 0.1 eV, is highest (0.81) at −1.25 eV. Within 1.5 eV of the Fermi level it is lowest (0.15) at +0.75 eV."]}, "run_times": {"this_property": ["Our DFT code, r²SCAN single point with density of states (20 atoms, 180 k-points, 900-point k-mesh for the density of states): 1.9 min on 16 vCPUs (AMD EPYC)."]}}